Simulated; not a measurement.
{"formula": "Tl3Pb2PaS6", "space_group": "C2/m", "property": "electric field gradients and quadrupole couplings", "method": {"name": "r²SCAN+rVV10", "program": "dft", "known_error": "In our tests on 74 crystals, 83 quadrupole couplings of various elements lay typically 10% from the measured ones, and within 25% four times in five, though small ones can be far off."}, "notes": ["The gradients are for atoms at rest. Vzz is the tensor's principal value of largest size. A coupling is the size of eQVzz/h, for the isotope's tabulated quadrupole moment Q (Stone, IAEA, INDC(NDS)-0833, 2021). A site's number counts its element's sites in the structure's order. The gradients are calculated with harder PAW data than usual, which can change the gradients at elements other than Pa by about a tenth.", "Spin–orbit coupling is left out, which can move the gradients at and beside Tl, Pb and Pa. In our tests it moved some heavy elements' by next to nothing, and Bi's in Bi₂Se₃ by over half.", "The remaining notes are on the crystal's structure and ground state.", "Few compounds of Pa have been made, so a missing competing phase is likelier than usual.", "With spin–orbit coupling a gap in r²SCAN+rVV10 is usually too narrow, so it needn't be nearer the real one than the gap without."], "caution": "Some of these results are doubtful; see the notes after them.", "values": {"sites": {"Tl1": {"Vzz_1e21_V_per_m2": 10.4, "asymmetry": 0.83}, "Tl2": {"Vzz_1e21_V_per_m2": -6.36, "asymmetry": 0.07}, "Pb": {"Vzz_1e21_V_per_m2": -2.22, "asymmetry": 0.3}, "Pa": {"Vzz_1e21_V_per_m2": 4.95, "asymmetry": 0.91, "Vzz_axis": "at 70° to its shortest bond (to S)"}, "S1": {"Vzz_1e21_V_per_m2": -3.2, "asymmetry": 0.26, "isotope": "33S", "quadrupole_coupling_size_MHz": 5.37, "highest_NQR_line_MHz": 2.71}, "S2": {"Vzz_1e21_V_per_m2": -3.64, "asymmetry": 0.05, "isotope": "33S", "quadrupole_coupling_size_MHz": 6.12, "highest_NQR_line_MHz": 3.06}}}, "structure": {"cell": {"a": 7.283, "b": 12.466, "c": 7.633, "beta": 107.9}, "sites": [["Tl", "2a", 0, 0, 0], ["Tl", "4g", 0, 0.328, 0], ["Pb", "4h", 0, 0.1661, 0.5], ["Pa", "2d", 0, 0.5, 0.5], ["S", "4i", 0.2727, 0, 0.7174], ["S", "8j", 0.2187, 0.3488, 0.7056]], "relaxed_in": "r²SCAN+rVV10", "starting_structure": "a calculated one from the Alexandria database"}, "ground_state": {"method": "r²SCAN+rVV10", "program": "dft", "energy_above_hull_meV_per_atom": 0, "magnetic_order": "none"}, "notes_on_the_results": {"notes": ["Where the asymmetry is near 1, Vzz's sign and axis say little.", "The remaining notes are on the crystal's structure and ground state.", "Spin–orbit coupling narrows the gap in r²SCAN+rVV10 little, if at all. In our tests on such compounds of Pb, Bi or Po, that gap was typically 20 to 30% narrower than HSE06's, which may itself be too wide."]}, "run_times": {"this_property": ["r²SCAN+rVV10 single point with electric field gradients (12 atoms, 5×5×5 k-mesh, 800 eV cutoff): 54 s on 16 vCPUs (Intel Xeon)."]}}